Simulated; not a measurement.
{"formula": "K3As", "space_group": "P6_3/mmc", "property": "surface energy and band edges", "of": {"face": "(1 0 -1 1)", "termination": "K, with 2 K at 0.74 Å beneath it as cut"}, "method": {"name": "r²SCAN+rVV10 on a slab, with HSE06 for the band edges that are marked so", "program": "dft", "known_error": "In our tests on ten faces, ionisation energies were on average 0.4 eV off in HSE06 and 0.8 in r²SCAN, and up to 1.1 and 1.7 too low (MgO), and seven faces' affinities 0.3 and 0.4 eV off on average, and up to 0.9 and 1.2; the surface energy is untested."}, "notes": ["The band edges are the crystal's own, and leave out the face's states in the gap.", "The cut breaks 12.3 K–As (3.32 to 3.73 Å) bonds per nm², for the two new faces together.", "The slab is bare and stoichiometric. A learned potential (PET-OMat) chose its cut and starting positions, from which r²SCAN+rVV10 relaxed it, with its middle held. A reconstruction may have been missed."], "caution": "The crystal's structure or ground state is in some doubt; see the notes after the results.", "values": {"surface_energy_J_per_m2": 0.32, "ionisation_energy_eV": 2.08, "electron_affinity_eV": 1.58, "ionisation_energy_hse06_eV": 2.19, "electron_affinity_hse06_eV": 1.45, "gap_at_face_eV": 0.3, "empty_surface_states_below_conduction_bottom_eV": 0.2, "tensile_surface_stress_averaged_over_directions_N_per_m": 0.3, "outer_atoms_move_out_from_slab_middle_A": {"K": -0.22}}, "structure": {"cell": {"a": 5.748, "c": 10.164}, "sites": [["K", "2b", 0, 0, 0.25], ["K", "4f", "1/3", "2/3", 0.5816], ["As", "2c", "1/3", "2/3", 0.25]], "relaxed_in": "r²SCAN+rVV10", "starting_structure": "a measured one from the Crystallography Open Database", "slab": {"atoms": 40, "thickness_A": 22.4, "surface_cell": {"a": 5.75, "b": 11.68, "gamma": 75.8}}}, "ground_state": {"method": "r²SCAN+rVV10", "program": "dft", "energy_above_hull_meV_per_atom": 0, "magnetic_order": "none"}, "notes_on_the_results": {"notes": ["The remaining notes are on the crystal's structure and ground state.", "At its size, the gap in r²SCAN+rVV10 is typically 20 to 40% too narrow, by our tests, and can be under half the real one."]}, "run_times": {"this_property": ["The learned potential PET-OMat, first guess at the structure, which DFT may not use (8 atoms): 10 s on 4 vCPUs (AMD EPYC).", "The learned potential PET-OMat, screening and relaxations of candidate slabs, 3 runs (at most 128 atoms): from 32 s (1 face) to 6.2 min (13 faces) on 16 vCPUs, summing to 7.4 min.", "r²SCAN+rVV10 relaxation in a fixed cell, 6 runs (cell with vacuum): from 9 s (16 atoms, 16 k-points, 4 steps) to 81 s (40 atoms, 8 k-points, 7 steps) on 16 vCPUs (AMD EPYC), summing to 3.3 min.", "r²SCAN+rVV10 single point, 6 runs: from 8 s (8 atoms, 100 k-points) to 31 s (24 atoms, 6 k-points, cell with vacuum) on 4 vCPUs (AMD EPYC), summing to 1.7 min.", "r²SCAN+rVV10 single point, 6 runs (cell with vacuum): from 8 s (24 atoms, 25 k-points) to 31 s (40 atoms, 15 k-points) on 16 vCPUs (AMD EPYC), summing to 1.8 min.", "r²SCAN+rVV10 single point with band energies, 3 runs (cell with vacuum): from 20 s (24 atoms, 25 k-points, bands at 12 k-points) to 67 s (40 atoms, 15 k-points, bands at 18 k-points) on 16 vCPUs (AMD EPYC), summing to 2.2 min.", "r²SCAN+rVV10 single point with band energies (8 atoms, 75 k-points, bands at 1 k-point): 8 s on 4 vCPUs (AMD EPYC).", "HSE06 single point with band energies (8 atoms, 75 k-points, bands at 3 k-points): 24 s on 16 vCPUs (AMD EPYC).", "HSE06 single point, 3 runs (cell with vacuum): from 19 s (16 atoms, 9 k-points) to 69 s (24 atoms, 9 k-points) on 16 vCPUs (AMD EPYC), summing to 2.3 min.", "Together these used 4.8 vCPU-hours.", "These runs were for 3 cuts of its faces together."]}}